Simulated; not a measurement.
{"formula": "Lu3Al5O12", "space_group": "Ia-3d", "property": "vacancy", "of": {"defect": "Al vacancy", "site": ["Al", "24d", 0.375, 0, 0.25], "charge": 0}, "method": {"name": "r²SCAN supercell, relaxed in a fixed cell", "program": "dft", "known_error": "In 25 pure metals the vacancy's energy was 0.3 eV from the measured one on average and up to 1.1 eV off, and five vacancies other than O's in compounds with a gap were 0.2 to 1.1 eV too low; no alloy or metallic compound was checked, and of magnetic compounds only two oxides, whose O vacancies were 0.3 and 0.9 eV too high."}, "notes": ["It is in a supercell of 80 atoms that repeats every 10.3 Å.", "In the compound the chemical potential of Al is at most its element's, and wherever it is lower, the vacancy costs less by as much.", "Only the neutral defect was calculated, though in a crystal with a gap a charged one may cost less.", "An element's sites are numbered in the order in which the structure lists them.", "The remaining notes are on the crystal's structure and ground state.", "The gap in r²SCAN is typically 20 to 30% too narrow, by our tests."], "caution": "Some of these results are doubtful; see the notes after them.", "structure": {"cell": {"a": 11.898}, "sites": [["Lu", "24c", 0.125, 0, 0.25], ["Al", "16a", 0, 0, 0], ["Al", "24d", 0.375, 0, 0.25], ["O", "96h", 0.0298, 0.0522, 0.6495]], "relaxed_in": "r²SCAN", "starting_structure": "a calculated one from the Materials Project"}, "values": {"formation_energy_with_its_atom_put_in_its_element_eV": 12.33, "the_same_with_no_atom_moved_eV": 13.02, "element_as": "fcc Al (space group Fm-3m)", "change_of_net_moment_muB": 1.0}, "ground_state": {"method": "r²SCAN", "program": "dft", "energy_above_hull_meV_per_atom": 0, "magnetic_order": "none"}, "notes_on_the_results": {"notes": ["Of the sites that DFT relaxed, the cheapest is Al2.", "Relaxing moves the nearest atoms: 4 O by between 0.63 Å inwards and 0.28 Å outwards. The distances that shorten by 0.4 Å or more, to under 3.6 Å, are 1 O–O from 2.70 to 1.33 Å and 2 O–O from 4.00 to 3.55 Å.", "The crystal's gap in r²SCAN is 5.29 eV, and the vacancy leaves 10.0 electrons in it, about 0.6 eV above the valence band (from 0.3 to 1.0 eV in this cell), and 1.0 empty states in it, about 2.1 eV above the valence band.", "Many real oxides, nitrides and halides trap a hole on one or two anions beside a cation's vacancy, and a functional without exact exchange tends to spread it. So such a vacancy's empty levels may lie much deeper in the gap, and nothing here shows that it is a shallow acceptor.", "A learned potential (PET-OMat) gave DFT its first guess. It also pushed the atoms around this vacancy to look for other minima, and the lowest that it reached in that way led DFT to the form that counts. Such a search can miss a still lower one. Two further starting structures for DFT, on one of the sites, had a new bond between two of the vacancy's anions. Those gave no clearly lower form. Also relaxed: Al2 from its first guess, 0.16 eV higher (its largest move is O's 0.15 Å). A further site was relaxed only with that potential, which puts Al1 higher, though it can misrank them."]}, "run_times": {"this_property": ["The learned potential PET-OMat, relaxations of a supercell with a vacancy (79 atoms, 2 defect positions): 69 s on 16 vCPUs (AMD EPYC).", "r²SCAN relaxation in a fixed cell, 9 runs (2×2×2 k-mesh): from 19 s (79 atoms, 5 steps) to 1.8 min (79 atoms, spin-polarised, 9 steps) on 16 vCPUs (AMD EPYC), summing to 8.2 min.", "r²SCAN single point, 11 runs (79 atoms, spin-polarised): from 25 s (2×2×2 k-mesh) to 90 s (3×3×3 k-mesh) on 16 vCPUs (AMD EPYC), summing to 7.7 min.", "r²SCAN single point, 2 runs (80 atoms): 15 s (2×2×2 k-mesh) and 28 s (3×3×3 k-mesh) on 4 vCPUs.", "Together these used 4.6 vCPU-hours.", "Its runs, timed or not, include those on the perfect crystal, but not any shared ones behind its element's energy."]}}